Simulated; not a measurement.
{"material": "amorphous Ga₅₀Si₃₀W₂₀ oxide", "nominal_atomic_percent": {"Ga": 16.95, "O": 66.1, "Si": 10.17, "W": 6.78}, "how_its_cells_were_made": "The learned potential PET-MAD-S 1.6 cooled 6 melts of about 100 atoms (starting temperature 3500 to 4100 K) at 77 to 91 K/ps, with its pressure corrected to DFT's, to 45% of their starting temperature, and then to 300 K in a few ps. VASP, in r²SCAN+rVV10 without spin, then relaxed each glass's atoms and volume at 0 K. Springs kept the hot anions from pairing. So fast a quench leaves more disorder than a real glass has, and the composition may really crystallise or unmix.", "cell": "Number 4 of 6. One cell's values scatter about the glass's.", "atoms_in_the_cell": {"Ga": 18, "O": 67, "Si": 11, "W": 6}, "structure": {"method": "A learned potential's quench, last relaxed in r²SCAN+rVV10 by our DFT code.", "cubic_cell_side_angstrom": 11.054, "positions_angstrom": {"Ga": [[3.94, 8.19, 10.43], [3.45, 4.09, 3.2], [2.0, 2.61, 1.15], [7.92, 9.91, 9.45], [9.59, 6.51, 1.36], [5.57, 2.87, 10.8], [6.11, 10.76, 3.88], [9.72, 9.85, 0.85], [10.66, 3.93, 10.73], [8.59, 2.11, 1.15], [5.91, 5.43, 4.7], [4.49, 1.24, 2.02], [4.56, 1.81, 8.52], [4.42, 1.58, 5.3], [6.62, 3.14, 3.06], [6.27, 10.57, 7.16], [2.29, 4.01, 9.21], [7.92, 8.18, 3.3]], "O": [[9.41, 0.41, 1.66], [1.38, 0.93, 0.78], [10.05, 8.68, 7.54], [9.01, 8.33, 1.58], [9.06, 2.7, 10.46], [1.47, 3.58, 10.84], [9.11, 5.85, 5.75], [0.33, 6.75, 2.15], [8.76, 6.37, 3.15], [2.38, 8.81, 2.72], [2.92, 9.79, 0.04], [2.74, 0.89, 5.73], [9.03, 1.14, 5.44], [3.87, 7.68, 5.9], [9.76, 9.84, 10.02], [7.42, 10.97, 10.9], [6.04, 8.86, 6.62], [4.92, 5.14, 6.17], [0.41, 7.89, 9.53], [8.76, 8.36, 5.03], [1.73, 7.41, 7.33], [10.17, 3.46, 6.46], [6.66, 2.71, 9.3], [7.51, 4.36, 4.39], [5.17, 6.74, 10.88], [5.32, 1.77, 3.61], [10.79, 1.77, 3.6], [4.72, 2.62, 6.86], [4.93, 1.04, 0.1], [8.67, 4.36, 8.44], [0.12, 3.74, 8.86], [6.51, 8.12, 2.06], [0.26, 7.55, 5.11], [2.69, 7.21, 0.53], [3.4, 3.37, 4.91], [5.3, 4.51, 3.21], [8.12, 2.03, 3.0], [2.94, 5.89, 3.1], [10.74, 6.01, 7.68], [10.23, 3.18, 1.49], [10.51, 10.25, 3.89], [0.42, 9.55, 1.24], [7.95, 10.42, 7.8], [8.88, 1.82, 7.99], [0.2, 1.09, 6.75], [5.41, 9.29, 10.96], [10.23, 5.64, 11.0], [3.88, 8.07, 8.66], [5.83, 10.92, 2.0], [2.63, 4.13, 7.4], [6.74, 2.97, 1.14], [1.47, 3.51, 2.71], [5.22, 0.17, 8.5], [0.79, 10.36, 8.5], [5.91, 0.48, 5.6], [4.99, 9.38, 4.18], [7.89, 10.26, 3.65], [3.74, 2.94, 1.67], [7.62, 8.18, 10.08], [2.61, 1.33, 8.41], [7.69, 5.99, 0.74], [10.23, 4.36, 3.85], [4.08, 3.2, 9.71], [6.29, 7.19, 4.6], [1.93, 5.78, 9.43], [3.06, 0.25, 2.62], [2.77, 9.78, 7.01]], "Si": [[8.24, 2.88, 9.04], [1.0, 6.69, 8.58], [5.9, 10.75, 0.37], [9.82, 1.86, 6.67], [3.14, 8.2, 7.26], [8.92, 5.19, 4.27], [5.28, 8.31, 5.34], [10.18, 4.43, 7.79], [10.93, 3.23, 2.96], [10.81, 9.22, 8.9], [3.85, 3.98, 6.4]], "W": [[1.84, 0.32, 7.21], [2.01, 10.39, 1.4], [2.05, 7.14, 2.17], [9.38, 0.46, 3.71], [6.72, 7.41, 0.4], [9.93, 7.53, 6.07]]}}, "density": {"method": "The volume that VASP's r²SCAN+rVV10 gave after the learned potential's quench.", "known_error": "It was 4% from the measured density (root mean square) in 45 oxide glasses and dense films.", "g_per_cm3": 4.6}, "thermal_conductivity": {"method": "Calculated by the harmonic theory of Allen and Feldman, in r²SCAN+rVV10 without spin, by our plane-wave PAW DFT code. That relaxed the cell's atoms again at its volume, to 0.003 eV/Å, and found its force constants by perturbation theory, at 500 eV and Γ. They were interpolated to 4×4×4 wavevectors, with the long-ranged forces of the Born charges. A mode's diffusivity sums its couplings to the others by the heat flux, and we gave that sum's delta function a Gaussian's standard deviation of 1.2 meV, which is four spacings of the lower half of the modes. The modes have Bose–Einstein statistics, and the structure is frozen at every temperature. Anharmonicity, the long free paths of sound waves, any electrons' heat and a film's interfaces are left out.", "known_error": "It usually reads low, and it failed its check on films. For about 55 bulk oxide glasses at room temperature, it gave a median 0.8 of the measured value, and 0.65 to 1.1 for eight in ten. About a quarter of those were measured as diffusivities, which we multiplied by our own heat capacities. For 19 oxide and nitride films the median was 0.8 too, but that range was 0.5 to 1.6, and it predicted the changes between one laboratory's films no better than assuming none. In–Zn and In–Ga–Zn oxides read 0.45 to 0.75, and no oxide of Hf or Zr could be checked. Other temperatures are nearly unchecked, and the cold values can be much lower still, as Si₃N₄'s was at 100 K.", "at_300_k_w_per_m_k": 0.635, "along_x_y_and_z_at_300_k_w_per_m_k": [0.666, 0.634, 0.604], "by_temperature_w_per_m_k": {"100 K": 0.362, "150 K": 0.475, "200 K": 0.547, "250 K": 0.598, "300 K": 0.635, "400 K": 0.684, "500 K": 0.714, "600 K": 0.733}}, "dielectric_response": {"method": "Perturbation theory in r²SCAN+rVV10 by our DFT code, on a shifted 2×2×2 mesh, with the ions' part from the harmonic modes at Γ. One soft mode can dominate that part in a cell.", "known_error": "These weren't themselves checked against measurements. In 356 oxide cells both constants were a median 2% above those of a method in VASP, whose static constant erred by about 25% against measured oxides. That one was 1.6 to 1.8 times too high for five of nine films with much La or Zr, and only 0.4 to 0.6 of the four highest measured constants, those of Nb₂O₅, SrTa₂O₆, LaLuO₃ and a bismuth borate.", "electronic_dielectric_constant": 3.1, "static_dielectric_constant": 8.54, "mean_born_charges_e": {"Ga": 3.06, "O": -1.82, "Si": 3.46, "W": 4.81}}, "run_times": ["r²SCAN+rVV10 relaxation, perturbation theory with a field and Allen–Feldman sums in our DFT code (102 atoms): 1,052 s on 16 vCPUs (Intel Xeon)."]}